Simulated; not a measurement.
{"formula": "OsAs2", "space_group": "Pnnm", "property": "the band gap in LAK, TASK, mTASK or HLE17, semilocal stand-ins for a hybrid", "method": {"name": "a meta-GGA made for gaps, starting from the crystal as relaxed in r²SCAN", "program": "VASP 6.6.1", "settings": {"functional": "TASK"}, "run_in": "TASK", "in_general": "Each meta-GGA is self-consistent on the ground state's structure and magnetic order, without spin–orbit coupling. In our tests against measured gaps, mean errors for s–p semiconductors and wide-gap insulators were: TASK +0.1 and −0.5 eV, mTASK +0.4 and +0.5, LAK −0.2 and −2.4, HLE17 −0.3 and −1.7, and r²SCAN −0.6 and −2.5. All were low for oxides with empty d shells, and TASK averaged −0.7 in oxides and fluorides. VASP gives the levels, and our own scripts find the band edges. Any check in GPAW calls Libxc through a wrapper of our own for LAK and HLE17, and makes some of its PAW files afresh."}, "values": {"band_gap_in_TASK_in_eV": 0.93, "excess_of_the_least_direct_gap_over_the_band_gap_in_TASK_in_eV": 0.28}, "structure": {"cell": {"a": 5.42, "b": 6.208, "c": 3.041}, "sites": [["Os", "2a", 0, 0, 0], ["As", "4g", 0.171, 0.3664, 0]], "relaxed_in": "r²SCAN", "starting_structure": "a measured one from the Crystallography Open Database"}, "notes_on_the_results": {"notes": ["Band gap in TASK, by VASP, on the structure that r²SCAN gave: 0.93 eV, indirect, from a point near k = (0, 0.4, 0.18) to a point near k = (0, 0, 0.2). The least direct gap is 1.20 eV, at a point near k = (0, 0.26, 0.22). Here k is in the reciprocal axes of the conventional cell.", "Band gap in r²SCAN itself, by our DFT code in the ground state: 0.80 eV, indirect, from a point near k = (0, 0.37, 0.19) to a point near k = (0, 0, 0.21)."]}, "run_times": {"this_calculation": ["VASP, TASK ground state and band-edge search (6 atoms, 168 k-points): 2.0 min on 16 vCPUs (AMD EPYC)."]}}